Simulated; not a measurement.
{"series": "Fluorite oxides with 2 Pr on cation sites and 1 anion vacancy, in a cell of 32 formula units, stress-free", "what_changes": "the host", "about": "These values are gathered from the members' own records, and the series may have further members that aren't given here. A pair of members is compared in the methods that have both. The methods disagree on it if two put it in opposite orders, each by more than any stated margin, and it's otherwise too close to tell if one is within that margin. Signs are counted likewise. A percentage is null where the mean size is within the margin. Agreement between methods doesn't show that they're right.", "quantities": [{"quantity": "the monoclinic (P2₁/c) phase's energy over the polar phase's, in meV per formula unit", "methods_and_checks": ["DFT, from structures that the learned potential PET-MAD proposed. Each semilocal functional has its own relaxations, and any other method is a single point on those of r²SCAN+rVV10. The nearest checks against measurements follow, for r²SCAN+rVV10. The tetragonal phase's energy over the monoclinic's at 0 K, against the heats of that change in hot HfO2 and ZrO2: 28% too high on 2 values (mark 30%); the change is 98% off. This missed our marks. Whether the dopants with which one lab found a high remanent polarisation (Y, La, Sr, Ba, Nd, Sm and Er) favour polar over monoclinic HfO2, at 6.25%, more than those with a low one (Al, Ga, In, Mg, Co and Ni): 42 of 42 pairs go the right way. This met our marks. The order within either group wasn't tested. Which way HfO2's phases move with more Y, Sr, Ba, Mg or Ce, against experiment: 5 of 6 go the right way. This met our marks. The wrong one is Mg's."], "members": [{"member": "Hf0.5Zr0.5O2", "r²SCAN+rVV10": -14.3, "r²SCAN": -31.6, "PBEsol": -33.1, "LDA": -19.0, "HSE06": -43.1}, {"member": "HfO2", "r²SCAN+rVV10": -19.4, "r²SCAN": -35.3, "PBEsol": -35.9, "LDA": -24.3, "HSE06": -43.3}, {"member": "ZrO2", "r²SCAN+rVV10": -12.1, "r²SCAN": -26.7, "PBEsol": -29.6, "LDA": -16.6, "HSE06": -37.2}], "agreement": {"margin": 2.0, "all methods": {"on_each_member's_sign": {"agree": 3, "disagree": 0}, "on_each_pair's_order": {"agree": 2, "disagree": 0, "too_close_to_tell": 1}}, "r²SCAN against r²SCAN+rVV10": {"on_each_member's_sign": {"agree": 3, "disagree": 0}, "on_each_pair's_order": {"agree": 3, "disagree": 0}, "mean_difference": -15.9, "mean_absolute_difference_as_percent_of_the_mean_size": 104.4, "mean_absolute_difference_in_changes_between_members_as_percent_of_their_mean_size": 37.0}, "PBEsol against r²SCAN+rVV10": {"on_each_member's_sign": {"agree": 3, "disagree": 0}, "on_each_pair's_order": {"agree": 3, "disagree": 0}, "mean_difference": -17.6, "mean_absolute_difference_as_percent_of_the_mean_size": 115.3, "mean_absolute_difference_in_changes_between_members_as_percent_of_their_mean_size": 31.5}, "LDA against r²SCAN+rVV10": {"on_each_member's_sign": {"agree": 3, "disagree": 0}, "on_each_pair's_order": {"agree": 3, "disagree": 0}, "mean_difference": -4.7, "mean_absolute_difference_as_percent_of_the_mean_size": 30.8, "mean_absolute_difference_in_changes_between_members_as_percent_of_their_mean_size": 5.5}, "HSE06 against r²SCAN+rVV10": {"on_each_member's_sign": {"agree": 3, "disagree": 0}, "on_each_pair's_order": {"agree": 2, "disagree": 0, "too_close_to_tell": 1}, "mean_difference": -25.9, "mean_absolute_difference_as_percent_of_the_mean_size": 169.9, "mean_absolute_difference_in_changes_between_members_as_percent_of_their_mean_size": 67.1}}}, {"quantity": "the tetragonal (P4₂/nmc) phase's energy over the polar phase's, in meV per formula unit", "methods_and_checks": ["DFT, from structures that the learned potential PET-MAD proposed. Each semilocal functional has its own relaxations, and any other method is a single point on those of r²SCAN+rVV10. The nearest checks against measurements follow, for r²SCAN+rVV10. The tetragonal phase's energy over the monoclinic's at 0 K, against the heats of that change in hot HfO2 and ZrO2: 28% too high on 2 values (mark 30%); the change is 98% off. This missed our marks. Whether the dopants with which one lab found a high remanent polarisation (Y, La, Sr, Ba, Nd, Sm and Er) favour polar over monoclinic HfO2, at 6.25%, more than those with a low one (Al, Ga, In, Mg, Co and Ni): 42 of 42 pairs go the right way. This met our marks. The order within either group wasn't tested. Which way HfO2's phases move with more Y, Sr, Ba, Mg or Ce, against experiment: 5 of 6 go the right way. This met our marks. The wrong one is Mg's."], "members": [{"member": "Hf0.5Zr0.5O2", "note": "Its own record lists a doubt. The cell that is listed as tetragonal is so only on average. It has distorted with the cell's own period, and only 69% of the Hf and Zr that could have eight bonds keep them. An undistorted tetragonal phase would lie higher. In r²SCAN, the tetragonal phase relaxed to a structure nearer to the polar phase.", "r²SCAN+rVV10": 18.9, "PBEsol": 16.8, "LDA": 6.7, "HSE06": 18.1}, {"member": "HfO2", "note": "Its own record lists a doubt. The cell that is listed as tetragonal is so only on average. It has distorted with the cell's own period, and only 57% of the Hf and Zr that could have eight bonds keep them. An undistorted tetragonal phase would lie higher.", "r²SCAN+rVV10": 33.8, "r²SCAN": 32.9, "PBEsol": 28.4, "LDA": 23.1, "HSE06": 27.7}, {"member": "ZrO2", "r²SCAN+rVV10": 0.0, "r²SCAN": 4.2, "PBEsol": -0.5, "LDA": -16.9, "HSE06": 4.1}], "agreement": {"margin": 2.0, "all methods": {"on_each_member's_sign": {"agree": 2, "disagree": 1}, "on_each_pair's_order": {"agree": 3, "disagree": 0}}, "PBEsol against r²SCAN+rVV10": {"on_each_member's_sign": {"agree": 2, "disagree": 0, "too_close_to_tell": 1}, "on_each_pair's_order": {"agree": 3, "disagree": 0}, "mean_difference": -2.67, "mean_absolute_difference_as_percent_of_the_mean_size": 15.2, "mean_absolute_difference_in_changes_between_members_as_percent_of_their_mean_size": 14.5}, "LDA against r²SCAN+rVV10": {"on_each_member's_sign": {"agree": 2, "disagree": 0, "too_close_to_tell": 1}, "on_each_pair's_order": {"agree": 3, "disagree": 0}, "mean_difference": -13.3, "mean_absolute_difference_as_percent_of_the_mean_size": 75.5, "mean_absolute_difference_in_changes_between_members_as_percent_of_their_mean_size": 18.3}, "HSE06 against r²SCAN+rVV10": {"on_each_member's_sign": {"agree": 2, "disagree": 0, "too_close_to_tell": 1}, "on_each_pair's_order": {"agree": 3, "disagree": 0}, "mean_difference": -0.933, "mean_absolute_difference_as_percent_of_the_mean_size": 20.9, "mean_absolute_difference_in_changes_between_members_as_percent_of_their_mean_size": 30.2}, "r²SCAN against r²SCAN+rVV10": {"on_each_member's_sign": {"agree": 1, "disagree": 0, "too_close_to_tell": 1}, "on_each_pair's_order": {"agree": 1, "disagree": 0}, "mean_difference": 1.65, "mean_absolute_difference_as_percent_of_the_mean_size": 15.1, "mean_absolute_difference_in_changes_between_members_as_percent_of_their_mean_size": 15.1}}}, {"quantity": "the polar phase's gap, in eV", "methods_and_checks": ["DFT, from structures that the learned potential PET-MAD proposed. Each semilocal functional has its own relaxations, and any other method is a single point on those of r²SCAN+rVV10. The gap counts a defect's level. The nearest checks against measurements follow. The HSE06 gap, against a film of Hf0.5Zr0.5O2: 6% too high on 1 value (mark 10%). This met our marks."], "members": [{"member": "Hf0.5Zr0.5O2", "r²SCAN+rVV10": 3.86, "r²SCAN": 3.9, "PBEsol": 3.41, "LDA": 3.38, "HSE06": 4.93}, {"member": "HfO2", "r²SCAN+rVV10": 3.89, "r²SCAN": 3.95, "PBEsol": 3.43, "LDA": 3.4, "HSE06": 4.96}, {"member": "ZrO2", "r²SCAN+rVV10": 3.77, "r²SCAN": 3.82, "PBEsol": 3.34, "LDA": 3.32, "HSE06": 4.84}], "agreement": {"margin": 0.03, "all methods": {"on_each_member's_sign": {"agree": 3, "disagree": 0}, "on_each_pair's_order": {"agree": 2, "disagree": 0, "too_close_to_tell": 1}}, "r²SCAN against r²SCAN+rVV10": {"on_each_member's_sign": {"agree": 3, "disagree": 0}, "on_each_pair's_order": {"agree": 2, "disagree": 0, "too_close_to_tell": 1}, "mean_difference": 0.05, "mean_absolute_difference_as_percent_of_the_mean_size": 1.3, "mean_absolute_difference_in_changes_between_members_as_percent_of_their_mean_size": 16.7}, "PBEsol against r²SCAN+rVV10": {"on_each_member's_sign": {"agree": 3, "disagree": 0}, "on_each_pair's_order": {"agree": 2, "disagree": 0, "too_close_to_tell": 1}, "mean_difference": -0.447, "mean_absolute_difference_as_percent_of_the_mean_size": 11.6, "mean_absolute_difference_in_changes_between_members_as_percent_of_their_mean_size": 25.0}, "LDA against r²SCAN+rVV10": {"on_each_member's_sign": {"agree": 3, "disagree": 0}, "on_each_pair's_order": {"agree": 2, "disagree": 0, "too_close_to_tell": 1}, "mean_difference": -0.473, "mean_absolute_difference_as_percent_of_the_mean_size": 12.3, "mean_absolute_difference_in_changes_between_members_as_percent_of_their_mean_size": 33.3}, "HSE06 against r²SCAN+rVV10": {"on_each_member's_sign": {"agree": 3, "disagree": 0}, "on_each_pair's_order": {"agree": 2, "disagree": 0, "too_close_to_tell": 1}, "mean_difference": 1.07, "mean_absolute_difference_as_percent_of_the_mean_size": 27.9, "mean_absolute_difference_in_changes_between_members_as_percent_of_their_mean_size": 0.0}}}, {"quantity": "the barrier to uniform reversal by the tetragonal structure, in meV per formula unit", "methods_and_checks": ["DFT, from structures that the learned potential PET-MAD proposed. Each semilocal functional has its own relaxations, and any other method is a single point on those of r²SCAN+rVV10. A barrier is its top over the starting state, so it leaves out the larger climb from any lower structure on the way. Barriers have no measured values. The nearest checks against measurements follow, for r²SCAN+rVV10. The steepest slope of a uniform reversal's energy against its polarisation, on the route where it's least, against the coercive fields along c of (111) HfO2 films with Ce, Y or Zr: 7.7 times as large on 5 values (mark 50%). This missed our marks. Films switch by nuclei and moving walls."], "members": [{"member": "Hf0.5Zr0.5O2", "r²SCAN+rVV10": 54.8, "r²SCAN": 51.8, "PBEsol": 47.2, "LDA": 49.3, "HSE06": 49.3}, {"member": "HfO2", "r²SCAN+rVV10": 61.7, "r²SCAN": 59.6, "PBEsol": 53.6, "LDA": 52.0, "HSE06": 53.7}, {"member": "ZrO2", "r²SCAN+rVV10": 42.4, "r²SCAN": 41.8, "PBEsol": 39.2, "LDA": 37.1, "HSE06": 40.5}], "agreement": {"margin": 2.0, "all methods": {"on_each_member's_sign": {"agree": 3, "disagree": 0}, "on_each_pair's_order": {"agree": 3, "disagree": 0}}, "r²SCAN against r²SCAN+rVV10": {"on_each_member's_sign": {"agree": 3, "disagree": 0}, "on_each_pair's_order": {"agree": 3, "disagree": 0}, "mean_difference": -1.9, "mean_absolute_difference_as_percent_of_the_mean_size": 3.6, "mean_absolute_difference_in_changes_between_members_as_percent_of_their_mean_size": 12.4}, "PBEsol against r²SCAN+rVV10": {"on_each_member's_sign": {"agree": 3, "disagree": 0}, "on_each_pair's_order": {"agree": 3, "disagree": 0}, "mean_difference": -6.3, "mean_absolute_difference_as_percent_of_the_mean_size": 11.9, "mean_absolute_difference_in_changes_between_members_as_percent_of_their_mean_size": 25.4}, "LDA against r²SCAN+rVV10": {"on_each_member's_sign": {"agree": 3, "disagree": 0}, "on_each_pair's_order": {"agree": 3, "disagree": 0}, "mean_difference": -6.83, "mean_absolute_difference_as_percent_of_the_mean_size": 12.9, "mean_absolute_difference_in_changes_between_members_as_percent_of_their_mean_size": 22.8}, "HSE06 against r²SCAN+rVV10": {"on_each_member's_sign": {"agree": 3, "disagree": 0}, "on_each_pair's_order": {"agree": 3, "disagree": 0}, "mean_difference": -5.13, "mean_absolute_difference_as_percent_of_the_mean_size": 9.7, "mean_absolute_difference_in_changes_between_members_as_percent_of_their_mean_size": 31.6}}}, {"quantity": "the barrier to uniform reversal across the cation planes, in meV per formula unit", "methods_and_checks": ["DFT, from structures that the learned potential PET-MAD proposed. Each semilocal functional has its own relaxations, and any other method is a single point on those of r²SCAN+rVV10. A barrier is its top over the starting state, so it leaves out the larger climb from any lower structure on the way. Barriers have no measured values. The nearest checks against measurements follow, for r²SCAN+rVV10. The steepest slope of a uniform reversal's energy against its polarisation, on the route where it's least, against the coercive fields along c of (111) HfO2 films with Ce, Y or Zr: 7.7 times as large on 5 values (mark 50%). This missed our marks. Films switch by nuclei and moving walls."], "members": [{"member": "Hf0.5Zr0.5O2", "r²SCAN+rVV10": 136.6, "r²SCAN": 147.4, "PBEsol": 138.3, "LDA": 135.8, "HSE06": 165.1}, {"member": "HfO2", "r²SCAN+rVV10": 153.8, "r²SCAN": 165.0, "PBEsol": 153.7, "LDA": 151.3, "HSE06": 180.5}, {"member": "ZrO2", "r²SCAN+rVV10": 124.1, "r²SCAN": 135.0, "PBEsol": 126.8, "LDA": 125.0, "HSE06": 153.3}], "agreement": {"margin": 2.0, "all methods": {"on_each_member's_sign": {"agree": 3, "disagree": 0}, "on_each_pair's_order": {"agree": 3, "disagree": 0}}, "r²SCAN against r²SCAN+rVV10": {"on_each_member's_sign": {"agree": 3, "disagree": 0}, "on_each_pair's_order": {"agree": 3, "disagree": 0}, "mean_difference": 11.0, "mean_absolute_difference_as_percent_of_the_mean_size": 7.9, "mean_absolute_difference_in_changes_between_members_as_percent_of_their_mean_size": 1.3}, "PBEsol against r²SCAN+rVV10": {"on_each_member's_sign": {"agree": 3, "disagree": 0}, "on_each_pair's_order": {"agree": 3, "disagree": 0}, "mean_difference": 1.43, "mean_absolute_difference_as_percent_of_the_mean_size": 1.1, "mean_absolute_difference_in_changes_between_members_as_percent_of_their_mean_size": 9.4}, "LDA against r²SCAN+rVV10": {"on_each_member's_sign": {"agree": 3, "disagree": 0}, "on_each_pair's_order": {"agree": 3, "disagree": 0}, "mean_difference": -0.8, "mean_absolute_difference_as_percent_of_the_mean_size": 1.0, "mean_absolute_difference_in_changes_between_members_as_percent_of_their_mean_size": 11.4}, "HSE06 against r²SCAN+rVV10": {"on_each_member's_sign": {"agree": 3, "disagree": 0}, "on_each_pair's_order": {"agree": 3, "disagree": 0}, "mean_difference": 28.1, "mean_absolute_difference_as_percent_of_the_mean_size": 20.4, "mean_absolute_difference_in_changes_between_members_as_percent_of_their_mean_size": 8.4}}}, {"quantity": "the barrier on the lowest free path found, in meV per formula unit", "methods_and_checks": ["DFT, from structures that the learned potential PET-MAD proposed. Each semilocal functional has its own relaxations, and any other method is a single point on those of r²SCAN+rVV10. A barrier is its top over the starting state, so it leaves out the larger climb from any lower structure on the way. On a free path the rows of atoms needn't reverse in step, so its barrier depends on the cell's size. The main method is r²SCAN+rVV10. The other methods have only the saddle that is highest in the main one. Barriers have no measured values. The nearest checks against measurements follow, for r²SCAN+rVV10. The steepest slope of a uniform reversal's energy against its polarisation, on the route where it's least, against the coercive fields along c of (111) HfO2 films with Ce, Y or Zr: 7.7 times as large on 5 values (mark 50%). This missed our marks. Films switch by nuclei and moving walls."], "members": [{"member": "Hf0.5Zr0.5O2", "r²SCAN": 47.2, "PBEsol": 42.9, "LDA": 41.0}, {"member": "HfO2", "r²SCAN+rVV10": 45.7, "r²SCAN": 51.3, "PBEsol": 46.2, "LDA": 44.4}, {"member": "ZrO2", "r²SCAN+rVV10": 29.2, "r²SCAN": 28.1, "PBEsol": 27.3, "LDA": 24.3, "HSE06": 26.6}]}, {"quantity": "the polarisation that reverses by the tetragonal structure, in μC/cm²", "methods_and_checks": ["DFT, from structures that the learned potential PET-MAD proposed. Each semilocal functional has its own relaxations, and any other method is a single point on those of r²SCAN+rVV10. The nearest checks against measurements follow, for r²SCAN+rVV10. The polarisation by the tetragonal route, against spontaneous ones inferred from Y-doped HfO2 films: 12% off on 3 values (mark 20%). This met our marks. That polarisation, against √3 times the remanent one of (111) HfO2 films with Ce, Y or Zr: 2.1 times as large on 5 values (mark 20%); the changes are 46% off; 2 of 2 go the right way. This missed our marks. A remanent value counts only the part of a film that is polar and switches."], "members": [{"member": "Hf0.5Zr0.5O2", "r²SCAN+rVV10": 48.0, "r²SCAN": 46.1, "PBEsol": 48.3, "LDA": 50.1}, {"member": "HfO2", "r²SCAN+rVV10": 48.4, "r²SCAN": 46.5, "PBEsol": 48.6, "LDA": 50.8}, {"member": "ZrO2", "r²SCAN+rVV10": 46.6, "r²SCAN": 44.7, "PBEsol": 47.3, "LDA": 47.8}], "agreement": {"margin": 0.3, "all methods": {"on_each_member's_sign": {"agree": 3, "disagree": 0}, "on_each_pair's_order": {"agree": 2, "disagree": 0, "too_close_to_tell": 1}}, "r²SCAN against r²SCAN+rVV10": {"on_each_member's_sign": {"agree": 3, "disagree": 0}, "on_each_pair's_order": {"agree": 3, "disagree": 0}, "mean_difference": -1.9, "mean_absolute_difference_as_percent_of_the_mean_size": 4.0, "mean_absolute_difference_in_changes_between_members_as_percent_of_their_mean_size": 0.0}, "PBEsol against r²SCAN+rVV10": {"on_each_member's_sign": {"agree": 3, "disagree": 0}, "on_each_pair's_order": {"agree": 2, "disagree": 0, "too_close_to_tell": 1}, "mean_difference": 0.4, "mean_absolute_difference_as_percent_of_the_mean_size": 0.8, "mean_absolute_difference_in_changes_between_members_as_percent_of_their_mean_size": 27.8}, "LDA against r²SCAN+rVV10": {"on_each_member's_sign": {"agree": 3, "disagree": 0}, "on_each_pair's_order": {"agree": 3, "disagree": 0}, "mean_difference": 1.9, "mean_absolute_difference_as_percent_of_the_mean_size": 4.0, "mean_absolute_difference_in_changes_between_members_as_percent_of_their_mean_size": 66.7}}}, {"quantity": "the polarisation that reverses across the cation planes, in μC/cm²", "methods_and_checks": ["DFT, from structures that the learned potential PET-MAD proposed. Each semilocal functional has its own relaxations, and any other method is a single point on those of r²SCAN+rVV10. The nearest checks against measurements follow, for r²SCAN+rVV10. The polarisation by the tetragonal route, against spontaneous ones inferred from Y-doped HfO2 films: 12% off on 3 values (mark 20%). This met our marks. That polarisation, against √3 times the remanent one of (111) HfO2 films with Ce, Y or Zr: 2.1 times as large on 5 values (mark 20%); the changes are 46% off; 2 of 2 go the right way. This missed our marks. A remanent value counts only the part of a film that is polar and switches."], "members": [{"member": "Hf0.5Zr0.5O2", "r²SCAN+rVV10": 65.3, "r²SCAN": 66.8, "PBEsol": 65.7, "LDA": 65.4}, {"member": "HfO2", "r²SCAN+rVV10": 66.4, "r²SCAN": 67.8, "PBEsol": 66.6, "LDA": 66.2}, {"member": "ZrO2", "r²SCAN+rVV10": 65.4, "r²SCAN": 67.0, "PBEsol": 65.8, "LDA": 65.8}], "agreement": {"margin": 0.3, "all methods": {"on_each_member's_sign": {"agree": 3, "disagree": 0}, "on_each_pair's_order": {"agree": 2, "disagree": 0, "too_close_to_tell": 1}}, "r²SCAN against r²SCAN+rVV10": {"on_each_member's_sign": {"agree": 3, "disagree": 0}, "on_each_pair's_order": {"agree": 2, "disagree": 0, "too_close_to_tell": 1}, "mean_difference": 1.5, "mean_absolute_difference_as_percent_of_the_mean_size": 2.3, "mean_absolute_difference_in_changes_between_members_as_percent_of_their_mean_size": 18.2}, "PBEsol against r²SCAN+rVV10": {"on_each_member's_sign": {"agree": 3, "disagree": 0}, "on_each_pair's_order": {"agree": 2, "disagree": 0, "too_close_to_tell": 1}, "mean_difference": 0.333, "mean_absolute_difference_as_percent_of_the_mean_size": 0.5, "mean_absolute_difference_in_changes_between_members_as_percent_of_their_mean_size": 18.2}, "LDA against r²SCAN+rVV10": {"on_each_member's_sign": {"agree": 3, "disagree": 0}, "on_each_pair's_order": {"agree": 2, "disagree": 0, "too_close_to_tell": 1}, "mean_difference": 0.1, "mean_absolute_difference_as_percent_of_the_mean_size": 0.4, "mean_absolute_difference_in_changes_between_members_as_percent_of_their_mean_size": 54.5}}}]}